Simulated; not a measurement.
{"formula": "HfZrTiPd4As4", "space_group": "Pm", "property": "plasma frequency and Fermi velocity", "method": {"name": "r²SCAN", "program": "The DFT code and BoltzTraP2 26.3.1", "known_error": "In our tests on 28 metals, its plasma frequencies missed the measured ones by 13% in the median and were mostly too high, most of all in the magnets Fe and FeSn, at 1.7 and 2.6 times the measured."}, "notes": ["BoltzTraP2 interpolated the bands from 2126 irreducible k-points. The sums over the Fermi surface are at 300 K, without spin–orbit coupling. The plasma frequency is Drude's, unscreened. All electrons are taken to have one mean free path λ, which isn't calculated. Correlations that make electrons heavier are left out."], "caution": "Some of these results are doubtful; see the notes after them.", "values": {"plasma_frequency_eV": 0.82, "rms_fermi_velocity_1e5_m_per_s": 2.22, "resistivity_times_mean_free_path_1e-16_ohm_m2": 175, "lowest_plasma_frequency_eV": 0.57, "highest_plasma_frequency_eV": 1.01, "resistivity_times_mean_free_path_along_best_axis_1e-16_ohm_m2": 106, "resistivity_times_mean_free_path_along_worst_axis_1e-16_ohm_m2": 337}, "structure": {"cell": {"a": 6.504, "b": 3.872, "c": 7.668, "beta": 90.74}, "sites": [["Hf", "1a", 0, 0, 0], ["Zr", "1b", 0.0848, 0.5, 0.3807], ["Ti", "1b", 0.5811, 0.5, 0.5091], ["Pd", "1a", 0.3968, 0, 0.253], ["Pd", "1a", 0.9048, 0, 0.6326], ["Pd", "1b", 0.1773, 0.5, 0.7536], ["Pd", "1b", 0.6891, 0.5, 0.1215], ["As", "1a", 0.3235, 0, 0.5755], ["As", "1a", 0.7895, 0, 0.3206], ["As", "1b", 0.2882, 0.5, 0.0647], ["As", "1b", 0.7578, 0.5, 0.8056]], "relaxed_in": "r²SCAN", "starting_structure": "a calculated one from the Open Quantum Materials Database"}, "ground_state": {"method": "r²SCAN", "program": "dft", "energy_above_hull_meV_per_atom": 6, "magnetic_order": "none"}, "notes_on_the_results": {"notes": ["The plasma frequency is 1.01 eV along b, 0.81 at 12° from [101] and 0.57 at 2° from [10−1], with a root mean square of 0.82. On their own k-mesh, these sums have 0.091 states per eV and atom at the Fermi level.", "The resistivity times λ is 106 × 10⁻¹⁶ Ω m² along b, 211 at 16° from [101] and 337 at 7° from [10−1], with a harmonic mean of 175.", "In this method it has few carriers, whose number rests on a slight overlap of the bands, so these figures are only rough."]}, "run_times": {"this_property": ["r²SCAN single point with band energies, 8 runs (11 atoms, 240 k-points): from 21 s (bands at 105 k-points) to 80 s (bands at 1,063 k-points) on 16 vCPUs (AMD EPYC), summing to 5.8 min.", "BoltzTraP2, band interpolation and Boltzmann transport, 4 runs (11 atoms, 4 bands): from 3 s (105 irreducible k-points) to 17 s (2,126 irreducible k-points) on 4 vCPUs, summing to 26 s.", "Together these used 95 vCPU-minutes."]}}